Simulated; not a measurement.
{"step": "Al(CH3CH(CH2)CH3)Br2* → Al(CH3CH(CH2)CH3)Br* + Br*", "abbreviations": {"CH3CH(CH2)CH3": "isobutyl, C4H9"}, "face": "D0₂₃-ZrAl₃(110)", "about": "Part of a network of reactions for the thermal atomic layer deposition of ZrAl3 on itself. The slab was cut from the crystal at rev-vdW-DF2's lattice (a = 4.007, c = 17.296 Å), and is 8.6 Å thick, with its lowest 57% of atoms held and Al outermost. In rev-vdW-DF2 it had the lowest surface energy of 26 endings of 5 low-index faces that aren't polar, each in its smallest cell, at chemical potentials midway between those of the film's equilibria with its two neighbouring solids. In rev-vdW-DF2's tests of this slab with Cl, CO and an adatom, a finer k-mesh than the energies' moved an energy of adsorption by up to 0.03 eV (1.9%), a wider cell (where the site was the same) by 0.01 eV (0.7%), and more held layers by 0.05 eV (3.6%), where the percentages are of those energies' mean size. The film is taken to be this form of the crystal, though it may grow in another, or be amorphous.", "method": "Plane-wave PAW DFT in our DFT code. rev-vdW-DF2 made the structures and vibrations, from starts that learned potentials proposed, and r²SCAN+rVV10, optB88-vdW and RPBE are single points on those structures. optB88-vdW is close kin to rev-vdW-DF2, so their agreement shows little, and RPBE has no dispersion, so it binds large fragments too weakly. A star marks what is adsorbed. Each fragment is alone in its cell on a clean face, where a film that grows is crowded and rough. Energies are electronic, with no zero-point energy unless they say so. The slab is Al66Zr18, with its lowest 48 atoms held, in a cell of 1.47 nm² by 27.5 Å, with a dipole correction. Its k-mesh is 2×2 shifted for structures and 3×3 shifted for energies, which are extrapolated from a Gaussian smearing of 0.2 eV. Each energy had a search for lower electronic states. rev-vdW-DF2's also tested for a magnet, and the other methods have spin only where it found one. Wavenumbers are with the slab held still, so by the reduced mass the stretch of a bond to one of its atoms is too low, by up to about half where that atom is much the lighter. Reactants and products are each at their lowest found, and apart, from runs that aren't among those timed here. Free molecules and solids were relaxed in rev-vdW-DF2 too, in cells and meshes of their own, and each method has one cutoff for them and the slab. Atoms count as bonded within 1.22 times the sum of their covalent radii plus 0.1 Å, and hollows of different stacking aren't told apart.", "search": "The learned potential PET-MAD began 18 scans and 40 guesses with the bonds half made, and refined the lowest, which it also tried at 24 other places. Another learned potential climbed from 32 copies of the lowest tops. DFT tried 4 of the lowest paths, and a lower one may exist. Moves between sites and conformers are taken to be faster than the step. One calculator jumped between all these structures, which is the likely cause of any warning on its trajectory's energy.", "known_errors": ["Against 15 barriers of small molecules on Ru, Rh, Ir and NiAl, derived from measurements (three are those of functionals that match molecular beams, one of them RPBE), the mean absolute error was 0.41 eV (46% of the mean size) in rev-vdW-DF2, 0.50 (55%) in r²SCAN+rVV10, 0.35 (39%) in optB88-vdW and 0.16 (18%) in RPBE. On average rev-vdW-DF2 put the 7 from the gas 0.56 eV (77%) too low, the 5 splittings on the surface 0.29 eV (31%) too low and the 3 recombinations 0.28 eV (22%) too high. In rev-vdW-DF2, 29 differences between them of over 0.2 eV (0.87 on average) were 58% off, and 86% had the right sign. So rev-vdW-DF2 missed our pass mark (0.2 eV and 25%, with differences under 50% off and 85% right in sign). RPBE met it. Trends between faces are barely tested. No measured case had a halogen, a precursor or a large ligand, or was on Mo or a silicide.", "In all 26 whole reactions that were checked against tabulated enthalpies (of metal halides, carbonyls and RuO₄), all four methods put the way from the gaseous precursor to the film too far uphill, by a mean 1.6 to 1.9 eV a molecule (47% to 57% of the mean size). Their spread doesn't show this error, and how it's shared among the steps is unknown.", "A random 162 steps were searched again on PET-MAD alone, about three times as hard and from another seed. In rev-vdW-DF2 its top was over 0.1 eV lower (about 14% of a typical barrier) in 24, and that much higher in 11. Only 10 of the lower ones were converged saddles that lead to the products, and those were at most 0.5 eV lower.", "As a test of the program alone, VASP made r²SCAN+rVV10 single points on the same structures for 1099 steps of smaller fragments without spin. Its barriers differed from our DFT code's by a mean 0.004 eV (0.6% of their mean size), and by at most 0.03."], "outcome": "The top is a saddle that was converged on DFT's forces, with a negative curvature along its mode. DFT relaxations from its two sides gave the structures before and after it. Those could stop at 0.05 eV/Å, so either may be a shelf and no true minimum.", "top_above_the_reactants_eV": {"rev-vdW-DF2": 0.03, "r²SCAN+rVV10": 0.05, "optB88-vdW": 0.04, "RPBE": 0.01, "range": "0.04 eV, of values near zero (0.02 eV without RPBE)"}, "top_above_the_free_molecule_eV": {"rev-vdW-DF2": -2.16, "r²SCAN+rVV10": -2.21, "optB88-vdW": -2.16, "RPBE": -0.96, "range": "1.25 eV, 67% of their mean size (0.05 eV without RPBE)", "signs": "agree"}, "reaction_energy_eV": {"rev-vdW-DF2": -0.1, "r²SCAN+rVV10": -0.1, "optB88-vdW": -0.07, "RPBE": -0.25, "range": "0.18 eV, 138% of their mean size (0.03 eV without RPBE)", "signs": "agree"}, "rates": {"about": "By transition-state theory, at kT/h over the highest in free energy of the top and the two sides, with no tunnelling, diffusion or count of equivalent paths. Where two fragments meet, a constant is per site, and is to be multiplied by both coverages. The adsorbate's atoms vibrate harmonically on a rigid slab, with imaginary modes and those under 50 cm⁻¹ raised to that, which understates the entropy of what is loosely bound.", "°C": [200, 300, 400], "forward": {"rev-vdW-DF2_zero_point_change_to_the_top_eV": 0.0, "rev-vdW-DF2_prefactor_over_the_top_at_300_°C_per_s": "2.4e+12", "log10_rate_constant_per_s": {"rev-vdW-DF2": [12.1, 12.2, 12.2], "r²SCAN+rVV10": [11.9, 12.0, 12.0], "optB88-vdW": [12.0, 12.1, 12.1], "RPBE": [12.3, 12.3, 12.3], "range": [0.4, 0.3, 0.3], "range_without_RPBE": [0.2, 0.2, 0.2]}}, "backward": {"rev-vdW-DF2_zero_point_change_to_the_top_eV": 0.01, "rev-vdW-DF2_prefactor_over_the_top_at_300_°C_per_s": "9.0e+11", "log10_rate_constant_per_s": {"rev-vdW-DF2": [10.5, 10.7, 10.9], "r²SCAN+rVV10": [10.3, 10.6, 10.8], "optB88-vdW": [10.7, 10.9, 11.1], "RPBE": [9.1, 9.6, 9.9], "range": [1.6, 1.3, 1.2], "range_without_RPBE": [0.4, 0.3, 0.3]}}, "from_the_gas": {"about": "Of an ideal gas that is trapped at every collision, and then either leaves or takes this step, on 15 sites a nm².", "collisions_per_site_and_s_at_10_Pa": [5200.0, 4700.0, 4300.0], "log10_chance_per_collision": {"rev-vdW-DF2": [0.0, 0.0, 0.0], "r²SCAN+rVV10": [0.0, 0.0, 0.0], "optB88-vdW": [0.0, 0.0, 0.0], "RPBE": [0.0, 0.0, 0.0], "range": [0.0, 0.0, 0.0], "range_without_RPBE": [0.0, 0.0, 0.0]}}}, "in_rev-vdW-DF2": {"apart": {"Al(CH3CH(CH2)CH3)Br2*": "Al to 4 Al and 1 Zr; Br to 1 Al (×2)", "Al(CH3CH(CH2)CH3)Br*": "Al to 4 Al and 1 Zr; Br to 1 Al", "Br*": "Br to 2 Al"}, "along_the_path": {"before": {"eV_against_the_top_on_the_structures_mesh": -0.02, "parting_Al1–Br2_Å": 2.71, "bonded": "Al to 3 Al and 1 Zr; Br to 1 Al (×2)"}, "top": {"eV_against_the_top_on_the_structures_mesh": 0.0, "parting_Al1–Br2_Å": 3.08, "bonded": "Al to 4 Al and 1 Zr; Br to 1 Al (×2)"}, "after": {"eV_against_the_top_on_the_structures_mesh": -0.11, "parting_Al1–Br2_Å": 3.85, "bonded": "Al to 4 Al and 1 Zr; Br to 2 Al; Br to 1 Al"}}, "at_the_top": {"bonds_to_the_slab_Å": {"Al1–Zr(s)": [2.85], "Al1–Al(s)": [2.94, 3.01, 3.08, 3.08], "Br2–Al(s)": [2.44], "Br3–Al(s)": [2.54]}, "own_bonds_Å": {"Al1–Br3": 2.53, "Al1–C4": 1.99, "C4–C7": 1.54, "C7–C9": 1.53, "C7–C13": 1.53}, "bader_charge_e": -1.2, "bader_charges_e": {"Al1": 1.13, "Br2": -0.77, "Br3": -0.82, "C4": -0.67, "C7": 0.07, "C9": 0.02, "C13": 0.02}, "work_function_eV": {"clean": 4.21, "with_it": 4.43}, "d_band_centre_of_the_bonded_atoms_when_clean_eV": 1.24, "largest_move_of_a_slab_atom_Å": 0.14, "wavenumbers_cm-1": "38i 32 39 49 59 68 80 87 117 134 148 160 199 240 253 271 337 372 416 612 640 799 891 926 935 986 1041 1137 1152 1173 1299 1302 1345 1363 1380 1419 1435 1443 1448 2822 2876 2908 2919 2934 2966 2985 2986 2990", "structure_Å": "Al1 0.00 0.00 1.39; Br2 -2.92 -0.10 2.36; Br3 0.32 -2.32 2.35; C4 0.47 1.20 2.91; H5 -0.24 2.05 2.87; H6 0.26 0.68 3.86; C7 1.92 1.72 2.90; H8 2.16 2.05 1.87; C9 2.07 2.95 3.80; H10 1.84 2.70 4.85; H11 1.39 3.76 3.49; H12 3.10 3.34 3.77; C13 2.91 0.63 3.29; H14 3.95 0.99 3.23; H15 2.73 0.30 4.33; H16 2.83 -0.26 2.65; Zr(s) -0.09 0.13 -1.45; Al(s) -0.61 2.66 -0.04; Al(s) -2.54 0.64 0.06; Al(s) 2.53 -0.40 -0.33; Al(s) 0.48 -2.53 -0.18"}}, "notes": ["No barrier was sought between the gas and its adsorbed state."], "run_times": ["a search for a fragment's poses with the learned potential PET-MAD (100 atoms): 947 s on 16 vCPUs (AMD EPYC).", "a search for a step's saddles with the learned potential PET-MAD (100 atoms): 828 s on 16 vCPUs (Intel Xeon).", "rev-vdW-DF2 search for a saddle and its ends in our DFT code, with the learned potential PET-MAD choosing the steps, 2 runs (100 atoms): 390 to 751 s each on 16 vCPUs (AMD EPYC, Intel Xeon).", "rev-vdW-DF2 relaxation of a slab in our DFT code (84 atoms): 34 s on 16 vCPUs (Intel Xeon).", "rev-vdW-DF2 single point on a slab in our DFT code, with a search for lower electronic states, 3 runs (84 to 100 atoms): 20 to 343 s each on 16 vCPUs (AMD EPYC).", "r²SCAN+rVV10 single point on a slab in our DFT code, with a search for lower electronic states, 2 runs (84 to 100 atoms): 112 to 391 s each on 16 vCPUs (AMD EPYC, Intel Xeon).", "optB88-vdW single point on a slab in our DFT code, with a search for lower electronic states, 2 runs (84 to 100 atoms): 43 to 71 s each on 16 vCPUs (AMD EPYC, Intel Xeon).", "RPBE single point on a slab in our DFT code, with a search for lower electronic states, 2 runs (84 to 100 atoms): 30 to 50 s each on 16 vCPUs (AMD EPYC, Intel Xeon).", "searches for saddles and their ends with a learned potential, and not DFT (100 atoms): 32 s on one shared H100.", "rev-vdW-DF2 force constants of an adsorbate by finite differences in our DFT code, 3 runs (100 atoms): 385 to 1,325 s each on 16 vCPUs (AMD EPYC, Intel Xeon)."]}